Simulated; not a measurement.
{"formula": "Tl2NdTbS4", "space_group": "P2/m", "property": "relaxed structure and formation energy", "method": {"name": "r²SCAN+rVV10", "program": "our DFT code"}, "notes": ["A learned potential took the relaxation's first steps, and DFT finished it. No distortion of lower symmetry was looked for, except any that an order of spins or orbitals brings, so the crystal may be unstable against one.", "The values with spin–orbit coupling rest on a further run, with no atom moved. All the others leave it out. In our tests on six compounds, our DFT code and VASP differed by 0.01 eV per atom on average in the coupling's effect on the formation energy.", "The hull is built from a list of measured and predicted phases of these elements, in the same method. Most of those were relaxed by a learned potential and then loosely by DFT, which in a few left the potential's cell as it was.", "A label such as Tl1 counts that element's sites, in the structure's order.", "Our list of phases has no other structure of this formula, so none was compared.", "Nd and Tb are calculated as trivalent, with their 4f electrons held in the core, so those moments and levels are left out. Their PAW files are pslibrary's, regenerated with an added f projector that was set by agreement with VASP.", "Holding 4f in the core leaves false steps in formation energy from one lanthanide to the next. The energy above the hull mostly cancels these steps. A frozen 4f shell overstates the lanthanides' contraction. In our r²SCAN tests against measured cells, insulators' volumes were typically 2% too large with Pr or Nd and 1 to 2% too small with Dy to Tm, against 0.5% too large with Y, La or Lu.", "The gap in r²SCAN+rVV10 is typically 20 to 30% too narrow, by our tests.", "Its values with spin–orbit coupling are our DFT code's without it, plus the changes that VASP finds in r²SCAN, since our DFT code can't add it with our PAW files that hold 4f electrons in the core."], "values": {"formation_energy_eV_per_atom": -1.704, "energy_above_hull_meV_per_atom": 4, "band_gap_eV": 1.7, "gap_is_direct": false, "least_direct_gap_eV": 1.81, "density_g_per_cm3": 6.51, "volume_Å3_per_atom": 26.77, "magnetic_order_without_4f_moments": "none", "formation_energy_with_spin_orbit_eV_per_atom": -1.668, "band_gap_with_spin_orbit_eV": 1.68, "least_direct_gap_with_spin_orbit_eV": 1.8, "dimensions_of_bonding": 3, "is_polar": false, "nearest_neighbours_Å": {"Tb–S": 2.76, "Nd–S": 2.83, "Tl–S": 3.19}, "neighbours": {"Tl1": "6 S at 3.25 Å [TlS₆ octahedron, angles 78 to 102°]", "Tl2": "6 S (2 at 3.19 and 4 at 3.20 Å) [TlS₆ octahedron, angles 77 to 103°]", "Nd": "6 S (4 at 2.83 and 2 at 2.84 Å) [NdS₆ octahedron, angles 85 to 95°]", "Tb": "6 S (2 at 2.76 and 4 at 2.77 Å) [TbS₆ octahedron, angles 85 to 95°]", "S1": "1 Tb at 2.76 Å, 2 Nd at 2.83 Å and 3 Tl (2 at 3.20 and 1 at 3.25 Å)", "S2": "2 Tb at 2.77 Å, 1 Nd at 2.84 Å and 3 Tl (1 at 3.19 and 2 at 3.25 Å)"}, "lowest_mixture_of_other_formulas": [{"formula": "TlNdS2", "space_group": "R-3m", "share_of_atoms": 0.5, "formation_energy_eV_per_atom": -1.681, "structure_is_from": "the Materials Project"}, {"formula": "TlTbS2", "space_group": "R-3m", "share_of_atoms": 0.5, "formation_energy_eV_per_atom": -1.734, "structure_is_from": "the Materials Project"}], "energy_above_that_mixture_meV_per_atom": 4}, "structure": {"cell": {"a": 7.062, "b": 4.075, "c": 7.805, "beta": 107.53}, "sites": [["Tl", "1a", 0, 0, 0], ["Tl", "1e", 0.5, 0.5, 0], ["Nd", "1f", 0, 0.5, 0.5], ["Tb", "1g", 0.5, 0, 0.5], ["S", "2m", 0.2426, 0, 0.7057], ["S", "2n", 0.2729, 0.5, 0.2975]], "relaxed_in": "r²SCAN+rVV10", "before_relaxation": {"source": "a calculated one from the Alexandria database", "space_group": "P2/m", "cell": {"a": 7.134, "b": 4.117, "c": 7.874, "beta": 107.55}, "sites": [["Tl", "1a", 0, 0, 0], ["Tl", "1e", 0.5, 0.5, 0], ["Nd", "1f", 0, 0.5, 0.5], ["Tb", "1g", 0.5, 0, 0.5], ["S", "2m", 0.2412, 0, 0.7029], ["S", "2n", 0.2734, 0.5, 0.3]]}}, "notes_on_the_results": {"notes": ["Through its 6 S, Tl1 shares edges with 6 Tl, 4 Nd and 2 Tb, and corners with 6 Tb. Through its 6 S, Tl2 shares edges with 6 Tl, 2 Nd and 4 Tb, and corners with 6 Nd. Through its 6 S, Nd shares edges with 6 Tl, 2 Nd and 4 Tb, and corners with 6 Tl. Through its 6 S, Tb shares edges with 6 Tl, 4 Nd and 2 Tb, and corners with 6 Tl.", "The formation energy is relative to hcp Tl, double hcp Nd, hcp Tb (taken without spin, though weak 5d moments would lower that metal by about 20 meV per atom in r²SCAN with 4f frozen) and orthorhombic S₈.", "No moments survive from a start with parallel spins.", "The band gap is indirect, from the zone-boundary point k = (0, 0, 0.5) to the zone-boundary point k = (0.5, 0.5, −0.5). The least direct gap lies at the zone-boundary point k = (0, 0, 0.5). Here k is in the reciprocal axes of the conventional cell.", "In VASP's r²SCAN, the gap with spin–orbit coupling is 1.74 eV, against 1.76 eV without it."], "on_the_method": {"known_error": "On compounds with a large volume per atom in our tests, it missed measured formation enthalpies by 0.06 eV per atom and volumes by 1.7% on average. Its competing phases and elements may have used any of our builds. Put on one zero, their energies agreed within 0.13 meV per atom in nine of ten, but about one magnetic run in fifty ended in another state."}}, "run_times": {"relaxation_and_ground_state": ["The learned potential PET-OMat, first guess at the structure, which DFT may not use (8 atoms): 10 s on 4 vCPUs (AMD EPYC).", "Our DFT code, r²SCAN+rVV10 single point (8 atoms, 48 k-points, spin-polarised): 13 s on 4 vCPUs (Intel Xeon).", "Our DFT code, r²SCAN+rVV10 relaxation (8 atoms, 48 k-points, 5 steps): 16 s on 4 vCPUs (Intel Xeon).", "Our DFT code, r²SCAN+rVV10 relaxation (8 atoms, 200 k-points, 3 steps): 17 s on 16 vCPUs (Intel Xeon).", "Our DFT code, r²SCAN+rVV10 single point with band energies (8 atoms, 48 k-points, bands at 112 k-points): 10 s on 16 vCPUs (Intel Xeon).", "Our DFT code, r²SCAN+rVV10 single point with band energies (8 atoms, 48 k-points, bands at 33 k-points): 13 s on 4 vCPUs (Intel Xeon)."]}}